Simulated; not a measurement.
{"formula": "Li2PbThTe4", "space_group": "P2/m", "property": "spin–orbit splittings at the band edges", "method": {"name": "r²SCAN with spin–orbit coupling", "program": "dft", "known_error": "In our tests on 11 semiconductors with no atom heavier than tellurium, r²SCAN's split-off energies were typically 5% under the measured ones (in Carrier and Wei, arXiv:cond-mat/0403409), while its gaps are usually too narrow, and its spin splittings have had only one test against measurement (Sakano et al., arXiv:1205.3005)."}, "notes": ["The bands, and so the gap, were made self-consistent with spin–orbit coupling, with no atom moved.", "The crystal has an inversion, which with time reversal keeps every level twofold, so no band's spins are split.", "Coordinates of k are in the reciprocal axes of the conventional cell.", "The remaining notes are on the crystal's structure and ground state.", "Without spin–orbit coupling, a narrow gap in r²SCAN+rVV10 of a compound of Sb, Te, Hg or Tl can be too wide as well as too narrow."], "values": {"r²SCAN_gap_without_the_coupling_eV": 1.07, "r²SCAN_gap_with_the_coupling_eV": 1.03, "valence_top_at": "near k = (0, 0.1, 0.5)", "conduction_bottom_at": "Γ", "valence_spin_splitting_meV": 0, "valence_spin_splitting_coefficient_α_eV_Å": 0, "conduction_spin_splitting_meV": 0, "conduction_spin_splitting_coefficient_α_eV_Å": 0}, "structure": {"cell": {"a": 7.446, "b": 4.478, "c": 7.78, "beta": 109.7}, "sites": [["Li", "1a", 0, 0, 0], ["Li", "1f", 0, 0.5, 0.5], ["Pb", "1e", 0.5, 0.5, 0], ["Th", "1g", 0.5, 0, 0.5], ["Te", "2m", 0.2367, 0, 0.7358], ["Te", "2n", 0.2385, 0.5, 0.2535]], "relaxed_in": "r²SCAN+rVV10", "starting_structure": "a calculated one from the Alexandria database"}, "ground_state": {"method": "r²SCAN+rVV10", "program": "dft", "energy_above_hull_meV_per_atom": 24, "magnetic_order": "none"}, "notes_on_the_results": {"notes": ["Without the coupling, neither edge is a threefold level that lies clear of the other bands, so no split-off energy is given."]}, "run_times": {"this_property": ["r²SCAN single point, 2 runs (8 atoms): 13 s (36 k-points) and 27 s (168 k-points) on 4 vCPUs (Intel Xeon).", "r²SCAN single point with band energies, 2 runs (8 atoms, 36 k-points): 27 s (bands at 48 k-points) and 30 s (bands at 95 k-points) on 4 vCPUs (Intel Xeon).", "r²SCAN+SOC single point with band energies (8 atoms, 36 k-points, with a search for the band edges over many further k-points): 11 s on 16 vCPUs (Intel Xeon).", "Together these used 9.4 vCPU-minutes."]}}